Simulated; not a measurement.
{"step": "AlClI* → AlI* + Cl*", "face": "Al₃Sc(111)", "about": "Part of a network of reactions for the thermal atomic layer deposition of Al3Sc on itself. The slab was cut from the crystal at rev-vdW-DF2's lattice (a = 4.094 Å), and is 7.3 Å thick, with its lowest 50% of atoms held and Al and Sc outermost. In rev-vdW-DF2 it had the lowest surface energy of 9 endings of 5 low-index faces that aren't polar, each in its smallest cell, at chemical potentials midway between those of the film's equilibria with its two neighbouring solids. In rev-vdW-DF2's tests of this slab with Cl, CO and an adatom, a finer k-mesh than the energies' moved an energy of adsorption by up to 0.03 eV (2.3%), a wider cell (where the site was the same) by 0.04 eV (2.8%), and more held layers by 0.11 eV (7.6%), where the percentages are of those energies' mean size.", "method": "Plane-wave PAW DFT in our DFT code. rev-vdW-DF2 made the structures and vibrations, from starts that learned potentials proposed, and r²SCAN+rVV10, optB88-vdW and RPBE are single points on those structures. optB88-vdW is close kin to rev-vdW-DF2, so their agreement shows little, and RPBE has no dispersion, so it binds large fragments too weakly. A star marks what is adsorbed. Each fragment is alone in its cell on a clean face, where a film that grows is crowded and rough. Energies are electronic, with no zero-point energy unless they say so. The slab is Al48Sc16, with its lowest 32 atoms held, in a cell of 1.16 nm² by 25 Å, with a dipole correction. Its k-mesh is 2×2 shifted for structures and 3×3 shifted for energies, which are extrapolated from a Gaussian smearing of 0.2 eV. Each energy had a search for lower electronic states. rev-vdW-DF2's also tested for a magnet, and the other methods have spin only where it found one. Wavenumbers are with the slab held still, so by the reduced mass the stretch of a bond to one of its atoms is too low, by up to about half where that atom is much the lighter. Reactants and products are each at their lowest found, and apart, from runs that aren't among those timed here. Atoms count as bonded within 1.22 times the sum of their covalent radii plus 0.1 Å, and hollows of different stacking aren't told apart.", "search": "The learned potential PET-MAD began 18 scans and 40 guesses with the bonds half made, and refined the lowest, which it also tried at 24 other places. Another learned potential climbed from 32 copies of the lowest tops. DFT tried 4 of the lowest paths, and a lower one may exist. Moves between sites and conformers are taken to be faster than the step. One calculator jumped between all these structures, which is the likely cause of any warning on its trajectory's energy.", "known_errors": ["Against 15 barriers of small molecules on Ru, Rh, Ir and NiAl, derived from measurements (three are those of functionals that match molecular beams, one of them RPBE), the mean absolute error was 0.41 eV (46% of the mean size) in rev-vdW-DF2, 0.50 (55%) in r²SCAN+rVV10, 0.35 (39%) in optB88-vdW and 0.16 (18%) in RPBE. On average rev-vdW-DF2 put the 7 from the gas 0.56 eV (77%) too low, the 5 splittings on the surface 0.29 eV (31%) too low and the 3 recombinations 0.28 eV (22%) too high. In rev-vdW-DF2, 29 differences between them of over 0.2 eV (0.87 on average) were 58% off, and 86% had the right sign. So rev-vdW-DF2 missed our pass mark (0.2 eV and 25%, with differences under 50% off and 85% right in sign). RPBE met it. Trends between faces are barely tested. No measured case had a halogen, a precursor or a large ligand, or was on Mo or a silicide.", "In all 26 whole reactions that were checked against tabulated enthalpies (of metal halides, carbonyls and RuO₄), all four methods put the way from the gaseous precursor to the film too far uphill, by a mean 1.6 to 1.9 eV a molecule (47% to 57% of the mean size). Their spread doesn't show this error, and how it's shared among the steps is unknown.", "A random 162 steps were searched again on PET-MAD alone, about three times as hard and from another seed. In rev-vdW-DF2 its top was over 0.1 eV lower (about 14% of a typical barrier) in 24, and that much higher in 11. Only 10 of the lower ones were converged saddles that lead to the products, and those were at most 0.5 eV lower.", "As a test of the program alone, VASP made r²SCAN+rVV10 single points on the same structures for 1099 steps of smaller fragments without spin. Its barriers differed from our DFT code's by a mean 0.004 eV (0.6% of their mean size), and by at most 0.03."], "outcome": "The top is a saddle that was converged on DFT's forces, with a negative curvature along its mode. DFT relaxations from its two sides gave the structures before and after it. Those could stop at 0.05 eV/Å, so either may be a shelf and no true minimum.", "top_above_the_reactants_eV": {"rev-vdW-DF2": 0.22, "r²SCAN+rVV10": 0.23, "optB88-vdW": 0.21, "RPBE": 0.17, "range": "0.06 eV, 29% of their mean size (0.02 eV without RPBE)"}, "reaction_energy_eV": {"rev-vdW-DF2": -0.06, "r²SCAN+rVV10": -0.14, "optB88-vdW": -0.04, "RPBE": -0.1, "range": "0.10 eV, of values near zero (0.10 eV without RPBE)", "signs": "agree"}, "rates": {"about": "By transition-state theory, at kT/h over the highest in free energy of the top and the two sides, with no tunnelling, diffusion or count of equivalent paths. Where two fragments meet, a constant is per site, and is to be multiplied by both coverages. The adsorbate's atoms vibrate harmonically on a rigid slab, with imaginary modes and those under 50 cm⁻¹ raised to that, which understates the entropy of what is loosely bound.", "°C": [200, 300, 400], "forward": {"rev-vdW-DF2_zero_point_change_to_the_top_eV": -0.01, "rev-vdW-DF2_prefactor_over_the_top_at_300_°C_per_s": "2.6e+12", "log10_rate_constant_per_s": {"rev-vdW-DF2": [10.1, 10.5, 10.8], "r²SCAN+rVV10": [10.1, 10.5, 10.8], "optB88-vdW": [10.2, 10.6, 10.9], "RPBE": [10.7, 11.0, 11.3], "range": [0.6, 0.5, 0.5], "range_without_RPBE": [0.1, 0.1, 0.1]}}, "backward": {"rev-vdW-DF2_zero_point_change_to_the_top_eV": -0.01, "rev-vdW-DF2_prefactor_over_the_top_at_300_°C_per_s": "4.8e+12", "log10_rate_constant_per_s": {"rev-vdW-DF2": [9.8, 10.3, 10.7], "r²SCAN+rVV10": [8.8, 9.5, 10.0], "optB88-vdW": [10.0, 10.5, 10.9], "RPBE": [9.9, 10.4, 10.8], "range": [1.2, 1.0, 0.9], "range_without_RPBE": [1.2, 1.0, 0.9]}}}, "in_rev-vdW-DF2": {"apart": {"AlClI*": "Al to 2 Al and 1 Sc; I to 1 Sc", "AlI*": "Al to 3 Al", "Cl*": "Cl to 1 Al and 1 Sc"}, "along_the_path": {"before": {"eV_against_the_top_on_the_structures_mesh": -0.25, "parting_Al1–Cl2_Å": 2.25, "bonded": "Al to 2 Al and 1 Sc; Cl to 1 Sc"}, "top": {"eV_against_the_top_on_the_structures_mesh": 0.0, "parting_Al1–Cl2_Å": 3.12, "bonded": "Al to 3 Al and 1 Sc; Cl to 1 Sc"}, "after": {"eV_against_the_top_on_the_structures_mesh": -0.24, "parting_Al1–Cl2_Å": 4.49, "bonded": "Al to 3 Al; Cl to 2 Al and 1 Sc"}}, "at_the_top": {"bonds_to_the_slab_Å": {"Al1–Al(s)": [2.59, 2.59, 2.79], "Al1–Sc(s)": [3.37], "Cl2–Sc(s)": [2.37]}, "own_bonds_Å": {"Al1–I3": 2.5}, "bader_charge_e": -0.77, "bader_charges_e": {"Al1": 0.59, "Cl2": -0.68, "I3": -0.68}, "work_function_eV": {"clean": 4.43, "with_it": 5.1}, "d_band_centre_of_the_bonded_atoms_when_clean_eV": 1.95, "largest_move_of_a_slab_atom_Å": 0.36, "wavenumbers_cm-1": "66i 15 26 38 74 94 172 265 396", "structure_Å": "Al1 0.00 0.00 1.80; Cl2 2.63 -1.52 2.53; I3 -0.58 0.33 4.21; Sc(s) 2.55 -1.47 0.16; Al(s) -0.34 -1.64 -0.17; Al(s) -1.80 1.04 -0.06; Al(s) 1.24 1.12 -0.17"}}, "run_times": ["a search for a fragment's poses with the learned potential PET-MAD (67 atoms): 315 s on 16 vCPUs (AMD EPYC).", "a search for a step's saddles with the learned potential PET-MAD (67 atoms): 551 s on 16 vCPUs (AMD EPYC).", "rev-vdW-DF2 search for a saddle and its ends in our DFT code, with the learned potential PET-MAD choosing the steps, 2 runs (67 atoms): 265 to 615 s each on 16 vCPUs (AMD EPYC).", "rev-vdW-DF2 relaxation of a slab in our DFT code (64 atoms): 17 s on 16 vCPUs (AMD EPYC).", "rev-vdW-DF2 single point on a slab in our DFT code, with a search for lower electronic states, 3 runs (64 to 67 atoms): 14 to 209 s each on 16 vCPUs (AMD EPYC).", "r²SCAN+rVV10 single point on a slab in our DFT code, with a search for lower electronic states, 2 runs (64 to 67 atoms): 59 to 139 s each on 16 vCPUs (AMD EPYC).", "optB88-vdW single point on a slab in our DFT code, with a search for lower electronic states, 2 runs (64 to 67 atoms): 23 to 37 s each on 16 vCPUs (AMD EPYC).", "RPBE single point on a slab in our DFT code, with a search for lower electronic states, 2 runs (64 to 67 atoms): 12 to 36 s each on 16 vCPUs (AMD EPYC).", "searches for saddles and their ends with a learned potential, and not DFT (67 atoms): 14 s on one shared H100.", "rev-vdW-DF2 force constants of an adsorbate by finite differences in our DFT code (67 atoms): 204 s on 16 vCPUs (AMD EPYC)."]}